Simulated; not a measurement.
{"formula": "La2Ni2GeSi", "space_group": "P4mm", "property": "plasma frequency and Fermi velocity", "method": {"name": "r²SCAN", "program": "The DFT code and BoltzTraP2 26.3.1", "known_error": "In our tests on 28 metals, its plasma frequencies missed the measured ones by 13% in the median and were mostly too high, most of all in the magnets Fe and FeSn, at 1.7 and 2.6 times the measured."}, "notes": ["BoltzTraP2 interpolated the bands from 168 irreducible k-points. The sums over the Fermi surface are at 300 K, without spin–orbit coupling. The plasma frequency is Drude's, unscreened. All electrons are taken to have one mean free path λ, which isn't calculated. Correlations that make electrons heavier are left out."], "values": {"plasma_frequency_eV": 3.02, "rms_fermi_velocity_1e5_m_per_s": 3.14, "resistivity_times_mean_free_path_1e-16_ohm_m2": 19.3, "lowest_plasma_frequency_eV": 2.64, "highest_plasma_frequency_eV": 3.2, "resistivity_times_mean_free_path_along_best_axis_1e-16_ohm_m2": 17.5, "resistivity_times_mean_free_path_along_worst_axis_1e-16_ohm_m2": 24.5}, "structure": {"cell": {"a": 4.212, "c": 6.96}, "sites": [["La", "1a", 0, 0, 0], ["La", "1b", 0.5, 0.5, 0.3879], ["Ni", "2c", 0.5, 0, 0.7004], ["Ge", "1a", 0, 0, 0.5172], ["Si", "1b", 0.5, 0.5, 0.8599]], "relaxed_in": "r²SCAN", "starting_structure": "a calculated one from the Open Quantum Materials Database"}, "ground_state": {"method": "r²SCAN", "program": "dft", "energy_above_hull_meV_per_atom": 63, "magnetic_order": "none"}, "notes_on_the_results": {"notes": ["The plasma frequency is 3.20 eV in the ab plane and 2.64 along c, with a root mean square of 3.02. On their own k-mesh, these sums have 0.73 states per eV and atom at the Fermi level.", "The resistivity times λ is 17.5 × 10⁻¹⁶ Ω m² in the ab plane and 24.5 along c, with a harmonic mean of 19.3."]}, "run_times": {"this_property": ["r²SCAN single point with band energies, 2 runs (6 atoms, 384 k-points): 26 s (bands at 72 k-points) and 27 s (bands at 168 k-points) on 4 vCPUs (Intel Xeon).", "r²SCAN single point with band energies (6 atoms, 384 k-points, bands at 320 k-points): 30 s on 16 vCPUs (Intel Xeon).", "BoltzTraP2, band interpolation and Boltzmann transport, 2 runs (6 atoms): 2 s (6 bands, 72 irreducible k-points) and 2 s (5 bands, 168 irreducible k-points) on 4 vCPUs (AMD EPYC).", "Together these used 12 vCPU-minutes."]}}